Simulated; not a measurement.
{"formula": "MnNi4Sb", "space_group": "C2/m", "property": "plasma frequency and Fermi velocity", "method": {"name": "r²SCAN", "program": "The DFT code and BoltzTraP2 26.3.1", "known_error": "In our tests on 28 metals, its plasma frequencies missed the measured ones by 13% in the median and were mostly too high, most of all in the magnets Fe and FeSn, at 1.7 and 2.6 times the measured."}, "notes": ["BoltzTraP2 interpolated the bands from 2678 irreducible k-points. The sums over the Fermi surface are at 300 K, without spin–orbit coupling. The plasma frequency is Drude's, unscreened. All electrons are taken to have one mean free path λ, which isn't calculated. Correlations that make electrons heavier are left out.", "These are the figures of the magnetic order that is given, and can change much with that order.", "The remaining notes are on the crystal's structure and ground state.", "r²SCAN can give a metal moments that are too large, or that the real one lacks, and can choose the wrong order."], "structure": {"cell": {"a": 8.127, "b": 3.558, "c": 5.444, "beta": 108.17}, "sites": [["Mn", "2a", 0, 0, 0], ["Ni", "4i", 0.3307, 0, 0.1528], ["Ni", "4i", 0.3331, 0, 0.682], ["Sb", "2c", 0, 0, 0.5]], "relaxed_in": "r²SCAN", "starting_structure": "a calculated one from the Alexandria database"}, "values": {"plasma_frequency_eV": 3.17, "rms_fermi_velocity_1e5_m_per_s": 3.18, "resistivity_times_mean_free_path_1e-16_ohm_m2": 16.8, "lowest_plasma_frequency_eV": 2.45, "highest_plasma_frequency_eV": 3.79, "resistivity_times_mean_free_path_along_best_axis_1e-16_ohm_m2": 11.8, "resistivity_times_mean_free_path_along_worst_axis_1e-16_ohm_m2": 26.2}, "ground_state": {"method": "r²SCAN", "program": "dft", "energy_above_hull_meV_per_atom": 104, "magnetic_order": "antiferromagnetic"}, "notes_on_the_results": {"notes": ["The plasma frequency is 3.79 eV along b, 3.13 at 23° from [101] and 2.45 along [10−1], with a root mean square of 3.17. On their own k-mesh, these sums have 0.48 states per eV and atom at the Fermi level.", "The resistivity times λ is 11.8 × 10⁻¹⁶ Ω m² along b, 17.8 at 15° from [101] and 26.2 at 8° from [10−1], with a harmonic mean of 16.8."]}, "run_times": {"this_property": ["r²SCAN single point with band energies, 15 runs (12 atoms, 560 k-points, spin-polarised): from 22 s (bands at 382 k-points) to 49 s (bands at 320 k-points) on 16 vCPUs, summing to 9.1 min.", "BoltzTraP2, band interpolation and Boltzmann transport, 4 runs (12 atoms, 14 bands): from 5 s (380 irreducible k-points) to 35 s (2,678 irreducible k-points) on 4 vCPUs, summing to 54 s.", "Together these used 2.5 vCPU-hours."]}}